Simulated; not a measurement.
{"formula": "Sr2Ni5Ge4", "space_group": "C2/m", "property": "optical response and colour of a metal", "method": {"name": "r²SCAN", "program": "dft", "known_error": "In our tests on 21 metals, its reflectance near 633 nm missed the measured one by 4 percentage points in the median, but by 19 to 28 in copper, TiN and AuAl₂, and in an earlier test by 38 in VN."}, "notes": ["The spectrum is that of independent particles, without local fields or spin–orbit coupling. The free electrons' damping isn't calculated, but taken as 0.1 eV. The transitions between bands are smeared by 0.1 eV, and their lifetimes, which would smooth peaks and dips, are left out.", "A reflectance is a flat surface's at normal incidence, and the colour is that of its mirror reflection in daylight. They and ε are means over polarisations. The film is free-standing and has that mean ε, and the sunlight is AM1.5G. The sphere is far smaller than the wavelength, and a value for a range is a mean over photon energy.", "The lowest plasmon is taken as the first energy at which ε₁ rises through zero with an ε₂ under 2, or under 5 if that zero is sharp. The strongest peak of energy loss can lie far higher. Over 8 eV ε₁ often grazes zero, so the plasmon can be many eV wide, and another zero could have counted. Its energy hasn't been tested against measurement."], "structure": {"cell": {"a": 12.177, "b": 3.97, "c": 9.091, "beta": 118.16}, "sites": [["Sr", "4i", 0.3121, 0, 0.3501], ["Ni", "2a", 0, 0, 0], ["Ni", "4i", 0.1598, 0, 0.9129], ["Ni", "4i", 0.47, 0, 0.7933], ["Ge", "4i", 0.0343, 0, 0.3334], ["Ge", "4i", 0.3576, 0, 0.9445]], "relaxed_in": "r²SCAN", "starting_structure": "a guess, made by putting other elements into another crystal's structure, and relaxing or resizing it with learned potentials"}, "values": {"unscreened_plasma_energy_of_free_electrons_eV": 3.19, "least_unscreened_plasma_energy_over_polarisations_eV": 1.98, "polarisation_of_plasmon_and_onset": "in the direction in which the crystal conducts best", "lowest_plasmon_eV": 14.48, "interband_onset_eV": null, "reflectance_percent": {"450 nm": 37, "550 nm": 50, "633 nm": 53, "650 nm": 54}, "permittivity_at_633_nm": {"ε1": -3.2, "ε2": 14}, "interband_ε2": {"0.5 eV": 63, "0.75 eV": 29, "1 eV": 23, "1.25 eV": 21, "1.5 eV": 19, "2 eV": 13, "3 eV": 8.1, "5 eV": 6.5}, "plasmonic_quality_−ε1/ε2_at_633_nm": 0.23, "colour_CIELAB": {"L*": 76, "a*": -2, "b*": 13, "C*": 13}, "sunlight_absorbed_by_an_opaque_piece_percent": 45, "daylight_through_a_10_nm_film_percent": 37, "width_of_hyperbolic_range_eV": 0.0, "absorption_of_a_small_sphere_in_water_um2_per_um3": {"400 to 700 nm": 25, "700 to 1350 nm": 6.7}, "mean_interband_ε2_from_800_to_2500_nm": 27}, "ground_state": {"method": "r²SCAN", "program": "dft", "energy_above_hull_meV_per_atom": 6, "magnetic_order": "none"}, "notes_on_the_results": {"notes": ["The free electrons' plasma energy is 3.19 eV (4.2 along b, 2.9 at 24° from a and 2.0 at 52° from c). The plasmon is given for light polarised in the direction in which the crystal conducts best. That polarisation's ε₁ first rises through zero at 2.84 eV, but with an ε₂ of 7.1 that is too damped to count as a plasmon. The lowest zero that is sharp, or has little loss, is the plasmon at 14.48 eV.", "For light polarised in the direction in which the crystal conducts best, the ε₂ of the transitions between bands is already over 1 at 0.3 eV, the lowest energy that is looked at, so no onset is given. A clear window, in which it stays under 1 just above the plasmon, is looked for only where the plasmon lies under 5 eV.", "At 633 nm, depending on the polarisation, the reflectance runs from 49 to 56%, a contrast of 7 points.", "The absorption of a small sphere of it in water has no strong, clear peak between 0.5 and 5 eV, but rises to 59 μm² per μm³ by 5 eV. The sphere's plasmon needs ε₁ near −3.5 and a small ε₂.", "From 0.65 eV to 1.95 eV, ε₁ is negative for one polarisation and positive for another, and that is the widest of several such stretches. But to count as hyperbolic it has to be larger in size than ε₂ in both, and no such range is 0.05 eV wide. Within that stretch it comes nearest at 1.40 eV, where ε is −9.8 + 16i along b and 7.1 + 19i at 47° from c."]}, "run_times": {"this_property": ["r²SCAN single point with independent-particle optics (11 atoms, 300 k-points, 178 bands, k·p interpolation between the k-points): 98 s on 16 vCPUs (AMD EPYC)."]}}